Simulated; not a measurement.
{"formula": "ZrNiSn", "space_group": "F-43m", "property": "band gap", "method": {"name": "HSE06, without phonons or spin–orbit coupling, but for the values that name the coupling", "program": "dft", "known_error": "In our tests on eight compounds of Cr, Fe, Co or Ni without moments, HSE06's gap was always wider than the measured one, by 0.5 to 2.3 eV, about as much as it lay above plain r²SCAN's."}, "notes": ["The change that spin–orbit coupling makes to the gap is from HSE06 made self-consistent with it."], "caution": "The crystal's structure or ground state is in some doubt; see the notes after the results.", "values": {"band_gap_eV": 0.58, "gap_type": "indirect", "valence_top_at": "Γ", "conduction_bottom_at": "X", "least_direct_gap_eV": 1.23, "least_direct_gap_at": "X", "band_gap_with_spin_orbit_eV": 0.58, "least_direct_gap_with_spin_orbit_eV": 1.08}, "measured": ["The measured least direct gap is about 1 eV, at 10 and 300 K, by optical reflectivity, on a single crystal (Fu et al., Advanced Science, 2019).", "A measured gap includes the effects of vibrations and of spin–orbit coupling, which usually narrow it, and an optical one is lower again by the exciton's binding. Where the gap is indirect, a value that isn't said to be direct or indirect may be the lowest direct gap.", "Measured: band gap 0.46 eV (activation of high-temperature resistivity).", "Measured: band gap 0.5 eV (half-Heusler, single crystal, angle-resolved photoemission spectroscopy).", "Measured: smallest direct gap 1.0 eV (half-Heusler, single crystal, optical reflectivity with Kramers-Kronig analysis)."], "structure": {"cell": {"a": 6.114}, "sites": [["Zr", "4a", 0, 0, 0], ["Ni", "4c", 0.25, 0.25, 0.25], ["Sn", "4b", 0.5, 0.5, 0.5]], "relaxed_in": "r²SCAN", "starting_structure": "a calculated one from the Materials Project"}, "ground_state": {"method": "r²SCAN", "program": "dft", "energy_above_hull_meV_per_atom": 0, "band_gap_eV": 0.61, "band_gap_with_spin_orbit_eV": 0.61, "magnetic_order": "none"}, "notes_on_the_results": {"notes": ["The remaining notes are on the crystal's structure and ground state.", "Learned potentials relaxed some other structures of this formula and put them higher, and DFT didn't calculate them, so one may still be lower."]}, "run_times": {"this_property": ["HSE06 single point with band energies (3 atoms, 7×7×7 k-mesh, bands at 2 k-points): 12 s on 16 vCPUs (AMD EPYC).", "HSE06 single point (3 atoms, 4×4×4 k-mesh): 5 s on 16 vCPUs (AMD EPYC).", "HSE06+SOC single point (3 atoms, 4×4×4 k-mesh): 15 s on 16 vCPUs (AMD EPYC).", "Together these used 8.5 vCPU-minutes."]}}